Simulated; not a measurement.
{"step": "Mo(C6H6)2* → Mo(C6H6)* + C6H6*", "covered_by": "CO*, 11 in the cell, or 6.6 a nm²", "abbreviations": {"C6H6": "benzene, C6H6"}, "face": "Mo(321)", "about": "Part of a network of reactions for the thermal atomic layer deposition of Mo on itself. The slab was cut from the crystal at rev-vdW-DF2's lattice (a = 3.149 Å), and is 8.2 Å thick, with its lowest 45% of atoms held. It has narrow (110) terraces, between close-packed steps. In rev-vdW-DF2's tests of this slab with Cl, CO and an adatom, a finer k-mesh than the energies' moved an energy of adsorption by up to 0.02 eV (0.9%), a wider cell (where the site was the same) by 0.010 eV (0.5%), and more held layers by 0.007 eV (0.4%), where the percentages are of those energies' mean size.", "method": "Plane-wave PAW DFT in our DFT code. rev-vdW-DF2 made the structures and vibrations, from starts that learned potentials proposed, and r²SCAN+rVV10, optB88-vdW and RPBE are single points on those structures. optB88-vdW is close kin to rev-vdW-DF2, so their agreement shows little. RPBE has no dispersion, so it binds large fragments too weakly, to the slab and to each other. A star marks what is adsorbed. Energies are electronic, with no zero-point energy unless they say so. PET-MAD ran with D3 dispersion. The slab is Mo99, with its lowest 45 atoms held, in a cell of 1.67 nm² by 25 Å, with a dipole correction. Its k-mesh is 2×2 shifted for structures and 2×2 shifted for energies, which are extrapolated from a Gaussian smearing of 0.2 eV. Each energy had a search for lower electronic states. rev-vdW-DF2's also tested for a magnet, and the other methods have spin only where it found one. In a bond or a structure the slab's atoms are marked (s) and the layer's (l), and z is from the slab's highest atom under the layer alone. Atoms count as bonded within 1.22 times the sum of their covalent radii plus 0.1 Å, and hollows of different stacking aren't told apart. Wavenumbers are with the slab held still, so by the reduced mass the stretch of a bond to one of its atoms is too low, by up to about half where that atom is much the lighter. The layer is held still too, so the stretch of a heavy atom's bond to one of its light atoms can be several times too low. The layer's copies are spectators, and whatever the equation names is added to them. Every structure has that same count, which stay whole on the slab but are arranged anew, and its energy is taken against the layer alone, as its own search arranged it, which needn't be the lowest way. What is added can squeeze the spectators into the rest of a small cell, which can cost more than on a wide face at this coverage. Only a metal atom that is added, bare or in a complex, may bond to spectators, and not if one of its ligands is their like. Any other bond to one counts as another species, and so as another step. Whether such a layer would form, or last at a process's temperature, isn't tested here. Each reactant and product is at its lowest found, in a cell of its own with the whole layer. But Mo(C6H6)2* was sought by landing the free molecule, so a lower form may lie behind a barrier. A path may pass through such a form, and the values still count from the given one.", "the_layer_alone_in_rev-vdW-DF2": {"copies_by_their_bonds": {"C to 4 Mo; O to 1 Mo": 5, "C to 3 Mo; O to 2 Mo": 4, "C to 2 Mo; O to 1 Mo": 1, "C to 3 Mo; O to 1 Mo": 1}}, "search": "The learned potential PET-MAD began 32 scans, tried tops in 144 further arrangements of the spectators, and refined the lowest. A further search put DFT's top on the clean face among the spectators. DFT tried only the lowest few paths, and a lower one may exist. Moves between sites, of the spectators too, are taken to be faster than the step.", "known_errors": ["Against 15 barriers of small molecules on Ru, Rh, Ir and NiAl, derived from measurements (three are those of functionals that match molecular beams, one of them RPBE), the mean absolute error was 0.41 eV (46% of the mean size) in rev-vdW-DF2, 0.50 (55%) in r²SCAN+rVV10, 0.35 (39%) in optB88-vdW and 0.16 (18%) in RPBE. On average rev-vdW-DF2 put the 7 from the gas 0.56 eV (77%) too low, the 5 splittings on the surface 0.29 eV (31%) too low and the 3 recombinations 0.28 eV (22%) too high. In rev-vdW-DF2, 29 differences between them of over 0.2 eV (0.87 on average) were 58% off, and 86% had the right sign. So rev-vdW-DF2 missed our pass mark (0.2 eV and 25%, with differences under 50% off and 85% right in sign). RPBE met it. Trends between faces are barely tested. No measured case had a halogen, a precursor or a large ligand, or was on Mo or a silicide.", "In all 26 whole reactions that were checked against tabulated enthalpies (of metal halides, carbonyls and RuO₄), all four methods put the way from the gaseous precursor to the film too far uphill, by a mean 1.6 to 1.9 eV a molecule (47% to 57% of the mean size). Their spread doesn't show this error, and how it's shared among the steps is unknown.", "That check is of clean faces. Among spectators only two values were checked, water's binding among O on Ru and CO's barrier to burning among O on Rh (with 0.44 of a layer, against the measured 0.5), and the mean absolute error was 0.18 eV (20% of the mean size) in rev-vdW-DF2, 0.33 (37%) in r²SCAN+rVV10, 0.18 (21%) in optB88-vdW and 0.27 (30%) in RPBE. These are too few for a pass.", "A lower arrangement may exist. A fragment that is no step's reactant has seldom had such a start.", "Of 161 random states and tops on covered faces, a search twice as long from another seed found one lower by over 0.1 eV for 29 (18%), by 1.12 eV at most, and only a higher one for 25. It found one for 1 of the 2 that had none.", "In 14 random cases with no spin in the narrower cells, VASP's r²SCAN+rVV10 gave the saddles' heights over their two ends within 0.008 eV of this program's on average (1.0% of their mean size), and 0.04 eV at worst."], "outcome": "The top is a saddle that was converged on DFT's forces, with a negative curvature along its mode. DFT relaxations from its two sides gave the structures before and after it. Those could stop at 0.05 eV/Å, so either may be a shelf and no true minimum. The Mo–C distance is already 2.76 Å in the minimum before this saddle, as such a bond is stretched in the reactant too.", "top_above_the_reactants_eV": {"covered": {"rev-vdW-DF2": 0.61, "r²SCAN+rVV10": 0.6, "optB88-vdW": 0.64, "RPBE": 0.79, "range": "0.19 eV, 29% of their mean size (0.04 eV without RPBE)"}}, "top_above_the_free_molecule_eV": {"covered": {"rev-vdW-DF2": -3.03, "r²SCAN+rVV10": -3.22, "optB88-vdW": -2.73, "RPBE": 0.98, "range": "4.20 eV, 169% of their mean size (0.49 eV without RPBE)", "signs": "differ, but only by RPBE's"}}, "entrance": "PET-MAD pressed the molecule through the layer onto the slab and lifted it off in several ways, and DFT relaxed only the highest point of the lowest one or two, with the height of its centre held and springs that keep its bonds from stretching far, which can raise it. A point whose layer then moved by over 0.8 Å is passed over, so the easiest way in may be lower. It lay 4.5 Å from the slab, and at -0.89 eV against the free molecule in rev-vdW-DF2. So no clear barrier over the gas was seen, but the potential may hide one further in.", "rates": {"about": "By transition-state theory, at kT/h over the highest in free energy of the top and the two sides, with no tunnelling, diffusion or count of equivalent paths. Where two fragments meet, a constant is per site, and is to be multiplied by both coverages. The adsorbate's atoms vibrate harmonically on a rigid slab, with imaginary modes and those under 50 cm⁻¹ raised to that, which understates the entropy of what is loosely bound. They leave out the layer's own vibrations and the entropy of its arrangements. The products apart have no energy here, so no rise to them is counted.", "°C": [200, 300, 400], "forward": {"rev-vdW-DF2_zero_point_change_to_the_top_eV": -0.03, "rev-vdW-DF2_prefactor_over_the_top_at_300_°C_per_s": "4.4e+12", "log10_rate_constant_per_s": {"rev-vdW-DF2": [6.4, 7.5, 8.3], "r²SCAN+rVV10": [6.5, 7.6, 8.4], "optB88-vdW": [6.1, 7.3, 8.1], "RPBE": [4.5, 6.0, 7.0], "range": [2.0, 1.6, 1.4], "range_without_RPBE": [0.4, 0.3, 0.3]}}, "from_the_gas": {"about": "Of an ideal gas that is trapped at every collision, and then either leaves or takes this step, on 15 sites a nm². It assumes a free way to where the path begins, which may be a ready hole in the layer, so the real chance may be orders of magnitude lower.", "collisions_per_site_and_s_at_10_Pa": [5100.0, 4600.0, 4300.0], "log10_chance_per_collision_if_the_way_in_is_free": {"rev-vdW-DF2": [0.0, 0.0, 0.0], "r²SCAN+rVV10": [0.0, 0.0, 0.0], "optB88-vdW": [0.0, 0.0, 0.0], "RPBE": [-15.8, -14.0, -12.7], "range": [15.8, 14.0, 12.7], "range_without_RPBE": [0.0, 0.0, 0.0]}}}, "in_rev-vdW-DF2": {"apart": {"Mo(C6H6)2*": "Mo to 6 Mo; C to 2 Mo (×2); C to 1 Mo (×7); C to 3 Mo"}, "along_the_path": {"before": {"eV_against_the_top_on_the_structures_mesh": -0.39, "parting_Mo1–C4_Å": 2.76, "bonded": "Mo to 6 Mo; C to 1 Mo (×9); C to 3 Mo"}, "top": {"eV_against_the_top_on_the_structures_mesh": 0.0, "parting_Mo1–C4_Å": 3.06, "bonded": "Mo to 6 Mo; C to 2 Mo (×3); C to 1 Mo (×6); C to 3 Mo"}, "after": {"eV_against_the_top_on_the_structures_mesh": -0.06, "parting_Mo1–C4_Å": 3.26, "bonded": "Mo to 6 Mo; C to 2 Mo (×4); C to 1 Mo (×5); C to 3 Mo"}}, "at_the_top": {"bonds_to_the_slab_Å": {"Mo1–Mo(s)": [2.53, 2.58, 2.75, 2.93, 2.96, 3.04], "C2–Mo(s)": [2.31, 2.6], "C4–Mo(s)": [2.28], "C6–Mo(s)": [2.48], "C8–Mo(s)": [2.22], "C10–Mo(s)": [2.49, 2.51], "C12–Mo(s)": [2.56, 2.59], "C14–Mo(s)": [2.56], "C20–Mo(s)": [2.4], "C22–Mo(s)": [2.42, 2.49, 2.57], "C24–Mo(s)": [2.17]}, "own_bonds_Å": {"C2–C4": 1.47, "C4–C6": 1.44, "C6–C8": 1.43, "C8–C10": 1.45, "C2–C12": 1.46, "C10–C12": 1.45, "Mo1–C14": 2.4, "Mo1–C16": 2.25, "C14–C16": 1.46, "Mo1–C18": 2.31, "C16–C18": 1.4, "Mo1–C20": 2.5, "C18–C20": 1.44, "C20–C22": 1.5, "C14–C24": 1.51, "C22–C24": 1.49}, "bader_charge_e": -1.23, "bader_charges_e": {"Mo1": 0.47, "C2": -0.23, "C4": -0.2, "C6": -0.2, "C8": -0.17, "C10": -0.2, "C12": -0.2, "C14": -0.25, "C16": -0.15, "C18": -0.13, "C20": -0.24, "C22": -0.33, "C24": -0.22}, "work_function_eV": {"the_layer_alone": 5.54, "with_it": 4.74}, "wavenumbers_cm-1": "37 109 117 137 149 179 181 196 205 209 237 241 279 287 347 378 379 453 469 536 541 550 554 590 602 713 765 770 775 779 826 835 835 845 858 868 875 894 910 943 953 961 974 997 1020 1041 1081 1093 1101 1110 1149 1168 1209 1275 1287 1289 1301 1337 1349 1357 1375 1413 1443 2809 2932 2952 3058 3062 3066 3070 3073 3088 3098 3106 3115", "to_the_nearest_spectators_Å": ["H11–O(l) 2.02", "H15–C(l) 2.34", "H21–O(l) 2.35"], "structure_Å": "Mo1 0.00 0.00 0.51; C2 -0.89 -3.58 1.83; H3 -1.75 -3.24 2.42; C4 0.29 -2.71 1.88; H5 0.25 -1.82 2.50; C6 1.60 -3.26 1.64; H7 2.47 -2.68 2.00; C8 1.79 -4.67 1.50; H9 2.71 -5.12 1.86; C10 0.62 -5.52 1.37; H11 0.78 -6.55 1.66; C12 -0.72 -5.01 1.62; H13 -1.36 -5.69 2.18; C14 -0.15 2.07 1.70; H15 0.72 2.71 1.86; C16 -0.16 0.90 2.57; H17 0.66 0.70 3.26; C18 -1.27 0.06 2.44; H19 -1.42 -0.83 3.06; C20 -2.27 0.41 1.47; H21 -3.11 -0.29 1.46; C22 -2.61 1.86 1.32; H23 -3.57 2.11 1.84; C24 -1.49 2.78 1.63; H25 -1.65 3.50 2.45; Mo(s) 1.92 0.64 -1.76; Mo(s) -0.46 -0.80 -1.84; Mo(s) -2.44 0.85 -0.87; Mo(s) -0.04 2.20 -0.84; Mo(s) -0.41 -2.82 -0.29; Mo(s) 2.04 -1.69 -0.24; Mo(s) -2.63 -4.33 0.05; Mo(s) 1.79 -4.76 -0.72; Mo(s) -0.54 -5.93 -0.79; Mo(s) -4.58 2.44 -0.23; Mo(s) -2.12 3.77 -0.20; O(l) 0.37 -8.43 1.03; C(l) 1.85 4.48 0.82; O(l) -5.29 -0.07 2.34"}}, "notes": ["On the clean face, the Mo–C distance is already 2.86 Å in the minimum before the saddle, which is past what counts as a bond. ", "In RPBE the reactant lies above the free molecule at this structure, so barriers and rates from that state mean little there."], "doubts": ["Some of these results are doubtful; see the notes after them."], "notes_on_the_results": {"doubts": ["Mo(C6H6)2* is 0.24 eV higher in rev-vdW-DF2 in the lowest pose found with no bond past the usual limit.", "Mo(C6H6)2* on the clean face has a ring that lies on the slab, and holds its Mo by only one carbon, so it's well on the way to splitting.", "On a rigid slab the saddle has no imaginary mode, so its lowest one is left out of the rates."]}, "run_times": ["a search for a fragment's layers with the learned potential PET-MAD (161 atoms): 7,889 s on 16 vCPUs (Intel Xeon).", "anneals by molecular dynamics, and relaxations with a learned potential, and not DFT (121 atoms): 131 s on one shared H100.", "relaxations with a learned potential, and not DFT (121 atoms): 2 s on one shared H100.", "rev-vdW-DF2 relaxation of a slab in our DFT code, 4 runs (121 atoms): 196 to 628 s each on 16 vCPUs (AMD EPYC, Intel Xeon).", "rev-vdW-DF2 single point on a slab in our DFT code, with a search for lower electronic states, 3 runs (121 to 146 atoms): 66 to 968 s each on 16 vCPUs (AMD EPYC, Intel Xeon).", "a search for a fragment's poses with the learned potential PET-MAD (124 atoms): 1,890 s on 16 vCPUs (AMD EPYC).", "a search for a step's saddles with the learned potential PET-MAD, 3 runs (124 to 146 atoms): 2,208 to 3,460 s each on 16 vCPUs (AMD EPYC, Intel Xeon).", "a search for a fragment's poses among spectators with the learned potential PET-MAD (146 atoms): 2,430 s on 16 vCPUs (Intel Xeon).", "rev-vdW-DF2 search for a saddle and its ends in our DFT code, with the learned potential PET-MAD choosing the steps, 3 runs (146 atoms): 844 to 8,869 s each on 16 vCPUs (AMD EPYC, Intel Xeon).", "r²SCAN+rVV10 single point on a slab in our DFT code, with a search for lower electronic states, 2 runs (121 to 146 atoms): 270 to 497 s each on 16 vCPUs (AMD EPYC, Intel Xeon).", "optB88-vdW single point on a slab in our DFT code, with a search for lower electronic states, 2 runs (121 to 146 atoms): 76 to 109 s each on 16 vCPUs (AMD EPYC, Intel Xeon).", "RPBE single point on a slab in our DFT code, with a search for lower electronic states, 2 runs (121 to 146 atoms): 57 to 72 s each on 16 vCPUs (AMD EPYC, Intel Xeon).", "rev-vdW-DF2 force constants of an adsorbate by finite differences in our DFT code, 5 runs (146 atoms): 1,013 to 3,337 s each on 16 vCPUs (AMD EPYC, Intel Xeon)."]}